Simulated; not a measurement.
{"formula": "FeSeS", "space_group": "P2_1/c", "property": "orbital make-up of the electronic states", "method": {"name": "r²SCAN, with Löwdin's projections of the states", "program": "our DFT code", "known_error": "In our tests on 61 crystals, our DFT code and VASP agreed within 0.05 eV on a centre and 1 point on a share nine times in ten, but another choice of orbitals often changes a share by 10 to 60% of itself, and typically moves a centre by 0.1 eV, or by 0.3 for an early metal's d and 0.7 for a metal's p."}, "notes": ["Our DFT code projects the states on free atoms' orbitals, made orthogonal by Löwdin's method, and our own script averages over energy, so counts and shares are approximate.", "A shell's centre is the mean energy of the middle 80% of its filled states, over all its element's atoms, and its marks are the means around their 10% and 90% points. Its count includes its share of the bonds, so a formally empty shell has one too.", "Energies are from the valence-band top, and states are counted down to −12 eV, or −17 for Se 4p and S 3p. A shell may have gaps between its marks, so its centre is a mean and needn't be a level. Weight in a distant band can pull a mark far out, and the centre too.", "The shares of the highest filled and the lowest empty state are means over any states that are degenerate with them. Those within 0.3 eV can differ, since a flatter band nearby can outweigh that state.", "The rest of the states lies in shells that aren't named, such as most elements' outer s, or in no orbital, as between the atoms. Most metals' empty p shells aren't projected on, so their neighbours' counts and shares take in part of that weight.", "These states are calculated without spin–orbit coupling, which would split Se 4p."], "values": {"filled_shells": {"Fe 3d": {"electrons_per_atom": 6.9, "centre_eV": -1.43, "lower_mark_eV": -4.3, "upper_mark_eV": -0.4}, "Se 4p": {"electrons_per_atom": 4.2, "centre_eV": -4.28, "lower_mark_eV": -7.5, "upper_mark_eV": -1.6}, "S 3p": {"electrons_per_atom": 4.4, "centre_eV": -4.61, "lower_mark_eV": -7.2, "upper_mark_eV": -2.0}}, "shares_within_0.3_eV_of_the_valence_band_top_percent": {"Fe 3d": 75, "S 3p": 11, "Se 4p": 10, "the rest": 3}, "shares_within_0.3_eV_of_the_conduction_band_bottom_percent": {"Fe 3d": 62, "S 3p": 13, "Se 4p": 13, "the rest": 11}, "shares_of_the_highest_filled_state_percent": {"Fe 3d": 47, "Se 4p": 25, "S 3p": 24, "the rest": 4}, "shares_of_the_lowest_empty_state_percent": {"Fe 3d": 82, "S 3p": 4, "Se 4p": 3, "the rest": 11}}, "structure": {"cell": {"a": 5.785, "b": 5.581, "c": 5.777, "beta": 105.93}, "sites": [["Fe", "4e", 0.2378, 0.0094, 0.2445], ["Se", "4e", 0.3505, 0.627, 0.148], ["S", "4e", 0.1416, 0.1267, 0.856]], "relaxed_in": "r²SCAN", "starting_structure": "a calculated one from the Alexandria database"}, "ground_state": {"method": "r²SCAN", "program": "our DFT code", "energy_above_hull_meV_per_atom": 27, "magnetic_order": "none"}, "notes_on_the_results": {"notes": ["The remaining notes are on the crystal's structure and ground state.", "At its size, the gap in r²SCAN is typically 20 to 40% too narrow, by our tests, and can be under half the real one."]}, "run_times": {"this_property": ["Our DFT code, r²SCAN single point with density of states (12 atoms, 5×5×5 k-mesh, 10×10×10 k-mesh for the density of states): 45 s on 16 vCPUs (AMD EPYC)."]}}